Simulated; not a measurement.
{"formula": "Ca6PtAg3", "space_group": "P2_1/m", "property": "orbital make-up of the electronic states", "method": {"name": "r²SCAN, with Löwdin's projections of the states", "program": "our DFT code", "known_error": "In our tests on 61 crystals, our DFT code and VASP agreed within 0.05 eV on a centre and 1 point on a share nine times in ten, but another choice of orbitals often changes a share by 10 to 60% of itself, and typically moves a centre by 0.1 eV, or by 0.3 for an early metal's d and 0.7 for a metal's p."}, "notes": ["Our DFT code projects the states on free atoms' orbitals, made orthogonal by Löwdin's method, and our own script averages over energy, so counts and shares are approximate.", "A shell's centre is the mean energy of the middle 80% of its filled states, over all its element's atoms, and its marks are the means around their 10% and 90% points. Its count includes its share of the bonds, so a formally empty shell has one too.", "Energies are from the Fermi level, and states are counted down to −12 eV. A shell may have gaps between its marks, so its centre is a mean and needn't be a level. Weight in a distant band can pull a mark far out, and the centre too.", "Densities of states are of both spins, and are converged to about 5%, except beside narrow peaks and in dips. Those at the Fermi level are averaged over about 0.1 eV, so beside a steep edge they take in its tail.", "The empty d shell of Ca is projected on for the shares, and not for the counts.", "The d shell of Ca is wide enough to take in part of the neighbours' states, so its weight at the Fermi level can be too high.", "These states are calculated without spin–orbit coupling, which would split Pt 5d."], "caution": "Some of these results are doubtful; see the notes after them.", "values": {"filled_shells": {"Pt 5d": {"electrons_per_atom": 9.5, "centre_eV": -2.99, "lower_mark_eV": -3.5, "upper_mark_eV": -2.5}, "Ag 4d": {"electrons_per_atom": 9.9, "centre_eV": -5.17, "lower_mark_eV": -5.5, "upper_mark_eV": -4.7}}, "states_at_the_fermi_level_per_eV_per_atom": 0.56, "mean_states_per_eV_per_atom_in_ranges_from_the_fermi_level": {"−1.5 to 0 eV": 0.42, "−0.3 to 0 eV": 0.48, "0 to 0.3 eV": 0.65, "0 to 1.5 eV": 0.85}, "shares_at_the_fermi_level_percent": {"Ca 3d": 50, "Pt 5d": 2, "Ag 4d": 1, "the rest": 47}, "states_at_the_fermi_level_per_eV_per_atom_of_its_element": {"Ca 3d": 0.47, "Pt 5d": 0.099, "Ag 4d": 0.024}}, "structure": {"cell": {"a": 11.194, "b": 4.143, "c": 13.492, "beta": 110.54}, "sites": [["Ca", "2e", 0.017, 0.25, 0.3817], ["Ca", "2e", 0.0796, 0.25, 0.9054], ["Ca", "2e", 0.4094, 0.25, 0.5783], ["Ca", "2e", 0.647, 0.25, 0.8841], ["Ca", "2e", 0.6554, 0.25, 0.2116], ["Ca", "2e", 0.7408, 0.25, 0.6721], ["Pt", "2e", 0.4246, 0.25, 0.2858], ["Ag", "2e", 0.1477, 0.25, 0.156], ["Ag", "2e", 0.408, 0.25, 0.9676], ["Ag", "2e", 0.8039, 0.25, 0.466]], "relaxed_in": "r²SCAN", "starting_structure": "a calculated one from the Alexandria database"}, "ground_state": {"method": "r²SCAN", "program": "our DFT code", "energy_above_hull_meV_per_atom": 83, "magnetic_order": "none"}, "notes_on_the_results": {"notes": ["Within 1.5 eV of the Fermi level the density of states, per eV and atom and averaged over about 0.1 eV, is highest (1.14) at +1.20 eV. Within 1.5 eV of the Fermi level it is lowest (0.23) at the lower end of that range.", "The rest of the states lies in shells that aren't named, such as most elements' outer s, or in no orbital, as between the atoms. At the Fermi level it is so large that the named shells are a poor description. Most metals' empty p shells aren't projected on, so their neighbours' counts and shares take in part of that weight."]}, "run_times": {"this_property": ["Our DFT code, r²SCAN single point with density of states, 2 runs (20 atoms, 108 k-points, 672-point k-mesh for the density of states): 2.1 to 3.5 min each on 16 vCPUs.", "Of these, the runs added for the analysis of the shells used 56 vCPU-minutes.", "Of these, the runs added for the analysis of the Fermi level used 34 vCPU-minutes."]}}